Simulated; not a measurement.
{"property": "migration barrier of a dopant or an impurity", "host": "Cu2O", "host_structure": "cuprite", "guest": "In", "defect": "interstitial In", "charge": 1, "unpaired_electrons": 0, "choice_of_charge": "A rough first look in r²SCAN tried the charges +3 and +1, and set aside +3, for which it had no lowest form that held its carriers. This one was taken as the only one left. It needn't be the stable one at a given Fermi level.", "definition": "The highest point of the lowest path that was found on which the guest can travel without end in at least one direction, counted from the defect's lowest form (a form is a relaxed local minimum), at a fixed charge and spin. As for diffusion in equilibrium, the path needn't pass through that form, though a guest that starts there has to get out of it first. The guest may take a host atom's site while that atom stays beside it (within 3.3 Å for the lowest form, unless the path has a lower one, and about 4.7 Å on the way, or 0.3 Å more in the larger cell). It leaves out the energy to form the defect, and any trapping at others.", "method": "Plane-wave PAW DFT in our DFT code, on the host's r²SCAN lattice, with the supercell fixed and all atoms free. Forms were relaxed from many starts and joined by climbing-image elastic bands, in r²SCAN at 420 eV, in 96 sites with one mean-value k-point. The search then went on from its low forms and hops in 192 sites with one mean-value k-point. In all it took 182 relaxations and 123 bands in r²SCAN. r²SCAN's barrier is from single points on the deciding structures, at 520 eV with 2×2×2 k-points. HSE06's adds to each of those the change from r²SCAN to HSE06 in the 96-site cell, where both relaxed the forms and the bands. HSE06 had no search of its own. The barrier has no spin polarisation. Single points at 420 eV, with the searches' k-points, then tested the lowest form and the highest saddle against r²SCAN's triplet and, if that lay under 2.5 eV above, against a start with opposite spins. Warnings about magnetism can come from those. A charged cell has a uniform background, and no correction, which would nearly cancel in a barrier. There is no zero-point, thermal, spin–orbit or added dispersion term.", "known_errors": "Against measured barriers of interstitials, r²SCAN missed 13 in covalent semiconductors, mostly silicon, by 0.11 eV on average (at worst 0.75 too low); 5 of H, Li and He in TiO₂, SnO₂ and In₂O₃ by 0.42 eV on average (at worst 1.15 too low); and 10 loosely measured ones, most in nitrides, by 0.43 eV on average (at worst 1.15 too low). HSE06 did about as well. None was of a halogen or in HfO₂, ZrO₂ or Al₂O₃, and a measured barrier can include trapping or be along a harder direction. The search can miss a lower form or path. A second one, with other random starts and twice the effort, moved 3 of 97 barriers by over 0.1 eV. VASP, on the same structures, came within 0.02 eV of 18 r²SCAN barriers of closed-shell defects in hosts with a gap, on average, and 0.11 at worst.", "migration_barrier_eV": {"r2SCAN": 0.39, "HSE06": 0.43}, "r2SCAN_barrier_is_for_travel": "in all three dimensions", "directions": {"about": "These are r²SCAN's as relaxed, and those by extent count from form A. Directions and planes are in the conventional cell, and stand for their equivalents, which together may span more dimensions than one path does. All but the lowest had a lighter search, and so are upper bounds.", "r2SCAN_barriers_by_extent_of_travel_eV": {"in all three dimensions": 0.37}, "if_it_never_rests_on_a_host_site": {"r2SCAN_barrier_eV": 0.39, "from_a_form_whose_r2SCAN_energy_is_eV": 0.05, "which_is": "In 0.7 Å from a site of Cu, with a displaced Cu atom 2.9 Å from it. Nearest to the guest are 2 O at 2.11 Å and 1 Cu at 2.45 Å."}}, "path": {"about": "Structures and energies here are r²SCAN's as relaxed, before the final single points, and energies count from form A. A letter stands for all of a form's copies by symmetry, and a hop may be taken either way. Up to five of the lowest forms are listed, with those on the path. Other atoms than those named may lie well off their sites.", "forms": {"A": {"r2SCAN_energy_eV": 0.0, "is": "In 0.5 Å from a site of Cu, with a displaced Cu atom 2.5 Å from it. Nearest to the guest are 1 O at 2.21 Å, 1 Cu at 2.55 Å and 2 Cu at 2.75 Å."}, "B": {"r2SCAN_energy_eV": 0.05, "is": "In 0.7 Å from a site of Cu, with a displaced Cu atom 2.9 Å from it. Nearest to the guest are 2 O at 2.11 Å and 1 Cu at 2.45 Å."}, "C": {"r2SCAN_energy_eV": 0.15, "is": "In 0.5 Å from a site of Cu, with a displaced Cu atom 2.7 Å from it. Nearest to the guest are 2 O at 2.25 to 2.26 Å and 1 Cu at 2.68 Å."}, "D": {"r2SCAN_energy_eV": 0.19, "is": "In between the sites. Nearest to the guest are 1 O at 2.28 Å and 5 Cu at 2.44 to 2.74 Å."}, "E": {"r2SCAN_energy_eV": 0.2, "is": "In 0.9 Å from a site of Cu, with a displaced Cu atom 2.6 Å from it. Nearest to the guest are 2 O at 2.18 Å and 2 Cu at 2.62 to 2.64 Å."}}, "hops": [{"hop": 1, "between": ["A", "C"], "largest_moves": "Cu by 2.5 Å and In by 0.8 Å", "r2SCAN_energies_along_it_eV": [0.0, 0.07, 0.28, 0.32, 0.25, 0.18, 0.15]}, {"hop": 2, "between": ["A", "A"], "largest_moves": "In by 2.2 Å, Cu by 1.9 Å and Cu by 1.9 Å", "r2SCAN_energies_along_it_eV": [0.0, 0.02, 0.18, 0.34, 0.36, 0.37, 0.3, 0.14, 0.03, 0.0], "is_the_highest": true}], "a_sequence_of_hops_that_repeats": [1, 1, 2], "at_the_highest_saddle": "Nearest to the guest are 1 O at 2.36 Å, 6 Cu at 2.50 to 2.82 Å and 3 O at 2.58 to 2.70 Å."}, "r2SCAN_as_relaxed_by_sites_in_the_supercell_eV": {"96": 0.44, "192": 0.38, "96, for the larger cell's form and saddle": 0.49}, "structures": {"about": "The cells are the host's r²SCAN ones. The atoms are those within 4.5 Å of the guest, in Å from it, as r²SCAN relaxed them. The saddle needn't lie beside the lowest form.", "space_group": "Pn-3m (224)", "conventional_cell_ang": [[4.246, 0.0, 0.0], [0.0, 4.246, 0.0], [0.0, 0.0, 4.246]], "supercell_ang": [[8.491, 8.491, 8.491], [-8.491, 8.491, -8.491], [-8.491, 8.491, 8.491]], "lowest_form": ["In 0.00 0.00 0.00", "O 0.74 1.48 -1.46", "Cu -2.55 0.06 -0.05", "Cu 1.76 -2.11 -0.09", "Cu 1.75 0.11 2.12", "O -2.07 -1.28 1.30", "Cu 1.75 0.31 -2.45", "Cu 1.74 2.46 -0.28", "Cu -0.51 -2.01 -2.24", "Cu -0.51 2.26 2.03", "O 2.77 -0.95 0.97", "Cu -0.72 -2.16 2.17", "O 0.54 -3.06 -1.13", "O 0.54 1.14 3.07", "Cu -0.48 2.43 -2.41", "Cu -2.74 0.24 -2.49", "Cu -2.73 2.50 -0.22", "Cu -2.91 -2.38 0.09", "O -1.54 -0.92 -3.30", "Cu -2.90 -0.07 2.39", "O -1.55 3.32 0.94", "Cu 3.83 0.11 -0.10", "O -3.74 1.22 -1.20", "Cu -0.54 -4.14 -0.10", "Cu -0.54 0.12 4.16", "O 0.59 -3.06 3.08", "O 2.72 -0.98 -3.32", "O 2.71 3.33 1.00", "Cu -0.50 0.11 -4.41", "Cu -0.50 4.43 -0.10"], "highest_saddle": ["In 0.00 0.00 0.00", "O -2.07 -0.05 -1.13", "Cu -1.53 1.98 0.04", "Cu 1.85 -1.75 0.00", "O 0.14 2.30 1.17", "O 0.31 -2.39 1.10", "O 2.46 -0.21 -1.09", "Cu -0.86 -1.37 2.19", "Cu -1.09 -1.18 -2.26", "Cu 1.45 0.97 -2.17", "Cu 1.28 1.22 2.20", "Cu -3.13 -1.11 -0.08", "Cu -0.80 -3.40 0.04", "Cu 1.22 3.29 0.07", "O -1.94 -0.05 2.98", "Cu 3.47 0.92 -0.05", "O 0.20 2.08 -3.00", "O 0.20 -2.24 -3.08", "Cu -3.04 1.10 2.02", "O 2.33 -0.07 3.03", "Cu -3.06 1.14 -2.07", "Cu -0.95 3.22 -2.09", "Cu -0.93 3.33 2.22", "Cu 1.30 -3.33 -2.08", "Cu 3.44 -1.18 2.05", "Cu 1.35 -3.42 2.18", "Cu 3.51 -1.22 -2.18", "Cu -0.92 0.97 4.12", "Cu -0.82 1.04 -4.14", "Cu 1.26 -1.09 4.13", "Cu 1.23 -1.16 -4.17"]}, "warnings_in_any_run_including_those_set_aside": {"cutoff_below_recommended": "The cutoff of 420 eV is below the recommended 500 eV.", "neb_end_point": "The last end point is at least 0.160 eV higher than another geometry on the same side of the energy maximum, so the barrier from this end point is underestimated.", "barrier_in_doubt": "The path is highest at an end point, so it has no barrier, to the accuracy of force_tolerance.", "lost_moment": "An atom or the cell lost its initial magnetic moment.", "no_starting_moments": "The calculation may have missed a lower-energy magnetic state."}, "run_times": ["a first look at one charge, with several r²SCAN relaxations side by side, in our DFT code (97 atoms): 234 s on 16 vCPUs (AMD EPYC).", "a stretch of the search, which is many r²SCAN relaxations and elastic bands, in our DFT code, 13 runs (97 to 193 atoms): 2,206 to 7,332 s each on 16 vCPUs (AMD EPYC).", "r²SCAN single point, in our DFT code, 2 runs (97 atoms): 36 to 45 s each on 16 vCPUs (AMD EPYC).", "r²SCAN single point, at the higher cutoff and on the finer mesh, in our DFT code, 6 runs (193 atoms): 322 to 369 s each on 16 vCPUs (AMD EPYC, Intel Xeon).", "relaxations in r²SCAN and then in HSE06, in our DFT code, 3 runs (97 atoms): 118 to 208 s each on 16 vCPUs (AMD EPYC).", "elastic bands in r²SCAN and then in HSE06, with their ends' relaxations, in our DFT code, 3 runs (97 atoms): 1,427 to 1,777 s each on 16 vCPUs (AMD EPYC).", "HSE06 single point, in our DFT code (97 atoms): 96 s on 16 vCPUs (AMD EPYC).", "r²SCAN single points that test a closed shell against spin-polarised states, in our DFT code (193 atoms): 643 s on 16 vCPUs (AMD EPYC).", "r²SCAN and HSE06 single points that test a closed shell against spin-polarised states, in our DFT code, 2 runs (97 atoms): 662 to 712 s each on 16 vCPUs (AMD EPYC)."]}